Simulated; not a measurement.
{"formula": "LaCo2B2", "space_group": "I4/mmm", "property": "surface energy and work function", "of": {"face": "(1 0 1)", "termination": "half a plane of La, with Co at 0.85 Å beneath it as cut"}, "method": {"name": "r²SCAN on a slab", "program": "dft", "known_error": "In our r²SCAN tests, work functions were 0.2 eV too low on average and up to 0.7 (37 faces of 16 crystals), and five elements' mean surface energies within 21% of measurement; compounds' are untested."}, "notes": ["The slab has no spin, so any moment that Co would take up at the face is left out.", "The surface stress is rough: in our test on one face of a metal, it went from 0.8 to 1.9 N/m with the mesh and the thickness.", "The cut leaves half of one plane on each side, and a face that ends in a whole plane can have very different values.", "The slab is bare and stoichiometric. A learned potential (PET-OMat) chose its cut and starting positions, from which r²SCAN relaxed it. A reconstruction may have been missed, and no other thickness was tried."], "caution": "Some of these results are doubtful; see the notes after them.", "values": {"surface_energy_J_per_m2": 2.38, "work_function_eV": 2.6, "tensile_surface_stress_averaged_over_directions_N_per_m": 1.2, "outer_atoms_move_out_from_slab_middle_A": {"La": -0.16}}, "structure": {"cell": {"a": 3.58, "c": 10.291}, "sites": [["La", "2a", 0, 0, 0], ["Co", "4d", 0, 0.5, 0.25], ["B", "4e", 0, 0, 0.3307]], "relaxed_in": "r²SCAN", "starting_structure": "a calculated one from the Materials Project", "slab": {"atoms": 50, "thickness_A": 16.9, "surface_cell": {"a": 5.73, "b": 7.16, "gamma": 71.8}}}, "ground_state": {"method": "r²SCAN", "program": "dft", "energy_above_hull_meV_per_atom": 0, "magnetic_order": "none"}, "notes_on_the_results": {"notes": ["Those differ slightly, which adds to the error of any difference between the runs, and can by itself fail a check.", "The cut breaks 20.5 La–B (3.07 Å), 20.5 La–Co (3.13 Å), 10.3 Co–B (1.97 Å), 10.3 Co–Co (2.53 Å) and 10.3 La–La (3.58 Å) bonds per nm², besides 5.1 La–B (3.40 Å) contacts, for the two new faces together.", "Another cut of this face gives 2.28 J/m².", "The remaining notes are on the crystal's structure and ground state.", "Learned potentials relaxed some other structures of this formula and put them higher, and DFT didn't calculate them, so one may still be lower."]}, "run_times": {"this_property": ["The learned potential PET-OMat, first guess at the structure, which DFT may not use (5 atoms): 10 s on 4 vCPUs (AMD EPYC).", "The learned potential PET-OMat, screening and relaxations of candidate slabs, 3 runs (at most 112 atoms): from 38 s (1 face) to 2.3 min (12 faces) on 16 vCPUs, summing to 3.6 min.", "r²SCAN relaxation in a fixed cell, 4 runs (cell with vacuum): from 38 s (30 atoms, 64 k-points, 5 steps) to 2.0 min (50 atoms, 42 k-points, 7 steps) on 16 vCPUs (AMD EPYC), summing to 4.5 min.", "r²SCAN single point (30 atoms, 121 k-points, cell with vacuum): 60 s on 16 vCPUs (AMD EPYC).", "r²SCAN single point, 5 runs: from 20 s (10 atoms, 1,573 k-points) to 1.9 min (50 atoms, 80 k-points, cell with vacuum) on 16 vCPUs (AMD EPYC), summing to 4.6 min.", "r²SCAN single point, 2 runs (5 atoms): 50 s (5,120 k-points) and 61 s (3,456 k-points) on 4 vCPUs (AMD EPYC).", "Together these used 3.8 vCPU-hours.", "These runs were for 4 cuts of its faces together."]}}